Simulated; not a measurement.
{"formula": "GeAsP", "space_group": "P2_1", "property": "band gap under pressure", "method": {"name": "r²SCAN+rVV10, from cells of slightly less and more volume with the shape and atoms relaxed, at 0 K", "program": "dft", "known_error": "In our tests of r²SCAN on nine mostly stiff crystals without moments, the gap's dE/d ln V was on average 1.0 eV from the measured one and its dE/dP 7 meV per GPa, though a soft crystal's error per GPa can be many times that."}, "notes": ["Its molecules, chains or layers are only weakly bound to one another, so the modulus, and any slope per GPa, is rough."], "caution": "Some of these results are doubtful; see the notes after them.", "values": {"gap_slope_with_pressure_meV_per_GPa": null, "gap_slope_with_log_volume_eV": null, "least_direct_gap_slope_with_log_volume_eV": null, "hydrostatic_bulk_modulus_GPa": 25.3}, "structure": {"cell": {"a": 5.103, "b": 5.104, "c": 5.177, "beta": 89.97}, "sites": [["Ge", "2a", 0.2452, 0, 0.0001], ["As", "2a", 0.4068, 0.6559, 0.2918], ["P", "2a", 0.0837, 0.3329, 0.2686]], "relaxed_in": "r²SCAN+rVV10", "starting_structure": "a calculated one from the Alexandria database"}, "ground_state": {"method": "r²SCAN+rVV10", "program": "dft", "energy_above_hull_meV_per_atom": 23, "band_gap_eV": 1.07, "magnetic_order": "none"}, "notes_on_the_results": {"notes": ["With 2% less and more volume (steps of 0.02 in ln V), and the shape and atoms relaxed, the pressure changes by +0.54 and −0.47 GPa, which is a bulk modulus of 25.3 GPa. Each 1% of volume changes a by 0.03%, b by 0.04% and c by 0.93%, and the angles too.", "The r²SCAN+rVV10 gap changes by −17 meV when squeezed and by +29 meV when stretched. Those make no single slope. The squeezed side alone gives a dE/d ln V of 0.87 eV and the stretched side 1.46, and neither counts as a result.", "The least direct gap changes by +20 meV when squeezed and by −2 meV when stretched. Those make no single slope. The squeezed side alone gives a dE/d ln V of −0.98 eV and the stretched side −0.12, and neither counts as a result.", "The remaining notes are on the crystal's structure and ground state.", "At its size, the gap in r²SCAN+rVV10 is typically 20 to 40% too narrow, by our tests, and can be under half the real one."]}, "run_times": {"this_property": ["r²SCAN+rVV10 relaxation in a fixed cell, 9 runs (6 atoms, 250 k-points): from 7 s (1 step) to 20 s (4 steps) on 16 vCPUs (AMD EPYC), summing to 2.2 min.", "r²SCAN+rVV10 single point with band energies, 3 runs (6 atoms): from 11 s (72 k-points, bands at 51 k-points) to 12 s (90 k-points, bands at 51 k-points) on 4 vCPUs (AMD EPYC), summing to 35 s.", "Together these used 37 vCPU-minutes."]}}